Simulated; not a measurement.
{"formula": "Ti6C5", "space_group": "C2/m", "property": "vacancy", "of": {"defect": "C vacancy", "site": ["C", "4h", 0, 0.1667, 0.5], "charge": 0}, "method": {"name": "r²SCAN supercell, relaxed in a fixed cell", "program": "dft", "known_error": "In 25 pure metals the vacancy's energy was 0.3 eV from the measured one on average and up to 1.1 eV off; no alloy or metallic compound was checked, and of magnetic compounds only two oxides, whose O vacancies were 0.3 and 0.9 eV too high."}, "notes": ["It is in a supercell of 88 atoms that repeats every 10.6 Å.", "In the compound the chemical potential of C is at most its element's, and wherever it is lower, the vacancy costs less by as much.", "An element's sites are numbered in the order in which the structure lists them."], "values": {"formation_energy_with_its_atom_put_in_its_element_eV": 1.88, "the_same_with_no_atom_moved_eV": 2.35, "element_as": "graphite (space group P6_3/mmc)", "change_of_net_moment_muB": 0.0}, "structure": {"cell": {"a": 5.316, "b": 9.181, "c": 5.313, "beta": 109.61}, "sites": [["Ti", "4i", 0.2369, 0, 0.7637], ["Ti", "8j", 0.2389, 0.1755, 0.2455], ["C", "2a", 0, 0, 0], ["C", "4g", 0, 0.3333, 0], ["C", "4h", 0, 0.1667, 0.5]], "relaxed_in": "r²SCAN", "starting_structure": "a calculated one, made by putting other elements into a structure from the Materials Project or the Crystallography Open Database and relaxing it with the learned potential PET-OMat"}, "ground_state": {"method": "r²SCAN", "program": "dft", "energy_above_hull_meV_per_atom": 0, "magnetic_order": "none"}, "notes_on_the_results": {"notes": ["Of the sites that DFT relaxed, the cheapest is C3.", "Relaxing moves the nearest atoms: 6 Ti by 0.09 Å outwards.", "A learned potential (PET-OMat) gave DFT its first guesses, and found no other low minimum by pushing the atoms around this vacancy. Also relaxed: C2, 0.30 eV higher (its largest move is Ti's 0.11 Å); C1, 0.35 eV higher (its largest move is Ti's 0.11 Å). That comparison is only on the relaxation's coarser k-points."]}, "run_times": {"this_property": ["The learned potential PET-OMat, relaxations of a supercell with a vacancy (87 atoms, 3 defect positions): 27 s on 16 vCPUs (Intel Xeon).", "r²SCAN relaxation in a fixed cell, 4 runs (3×3×3 k-mesh, 4 steps): from 43 s (87 atoms) to 75 s (88 atoms) on 16 vCPUs (AMD EPYC), summing to 4.1 min.", "r²SCAN single point, 11 runs: from 25 s (87 atoms, 3×3×3 k-mesh) to 3.9 min (87 atoms, 160 k-points) on 16 vCPUs (AMD EPYC), summing to 17 min.", "r²SCAN single point (11 atoms, 216 k-points): 12 s on 4 vCPUs (AMD EPYC).", "Together these used 5.8 vCPU-hours.", "Its runs, timed or not, include those on the perfect crystal, but not any shared ones behind its element's energy."]}}